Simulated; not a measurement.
{"material": "amorphous Si₅₀Ta₅₀ oxide", "nominal_atomic_percent": {"O": 69.23, "Si": 15.38, "Ta": 15.38}, "how_its_cells_were_made": "The learned potential PET-MAD-S 1.6 cooled 6 melts of about 104 atoms (starting temperature 4300 to 4500 K) at 94 to 99 K/ps, with its pressure corrected to DFT's, to 45% of their starting temperature, and then to 300 K in a few ps. VASP, in r²SCAN+rVV10 without spin, then relaxed each glass's atoms and volume at 0 K. Springs kept the hot anions from pairing. So fast a quench leaves more disorder than a real glass has, and the composition may really crystallise or unmix.", "cell": "Number 1 of 6. One cell's values scatter about the glass's.", "atoms_in_the_cell": {"O": 72, "Si": 16, "Ta": 16}, "structure": {"method": "A learned potential's quench, last relaxed in r²SCAN+rVV10 by our DFT code.", "cubic_cell_side_angstrom": 11.251, "positions_angstrom": {"O": [[11.21, 7.04, 0.38], [4.4, 5.04, 4.45], [9.55, 10.6, 7.75], [5.73, 3.33, 7.16], [6.33, 0.65, 6.44], [1.71, 7.63, 10.11], [10.43, 9.4, 0.17], [6.46, 0.58, 3.92], [5.97, 5.83, 6.62], [6.88, 9.0, 0.19], [8.54, 10.54, 10.41], [8.1, 3.11, 2.12], [3.52, 8.79, 3.02], [2.67, 1.99, 0.55], [10.84, 4.43, 1.63], [5.6, 2.28, 2.25], [7.05, 10.0, 8.01], [0.86, 9.92, 9.92], [9.4, 1.29, 3.49], [4.44, 1.89, 4.77], [4.65, 7.55, 5.11], [2.51, 4.74, 2.42], [3.02, 2.45, 6.75], [3.38, 5.69, 9.47], [4.18, 0.09, 2.74], [2.37, 6.67, 4.15], [1.99, 4.12, 4.94], [8.89, 1.76, 6.0], [8.27, 1.63, 8.52], [3.44, 3.09, 9.61], [6.79, 6.16, 4.24], [8.83, 7.69, 1.28], [3.18, 9.29, 8.77], [2.43, 8.88, 5.49], [5.57, 1.39, 10.92], [1.16, 10.25, 7.34], [9.7, 3.83, 4.51], [9.84, 10.38, 2.47], [8.09, 7.27, 8.4], [7.56, 9.3, 2.79], [1.71, 4.31, 11.17], [9.81, 8.07, 6.62], [7.69, 0.26, 1.51], [8.86, 5.65, 2.58], [10.32, 8.34, 9.15], [7.25, 8.26, 5.91], [3.58, 10.82, 0.09], [4.7, 0.96, 8.53], [8.6, 10.32, 5.27], [10.06, 3.53, 9.38], [2.57, 2.33, 3.08], [6.34, 6.52, 10.66], [10.55, 0.96, 9.73], [10.67, 3.58, 6.88], [2.31, 0.57, 9.16], [1.48, 11.15, 2.37], [0.48, 1.66, 4.65], [1.24, 4.39, 8.61], [2.56, 0.24, 5.45], [8.53, 2.16, 11.02], [8.13, 4.26, 6.55], [9.15, 7.89, 4.17], [1.67, 8.97, 1.02], [5.05, 7.69, 8.42], [0.3, 10.29, 4.77], [0.07, 2.1, 2.08], [10.36, 5.88, 8.14], [6.5, 3.96, 0.07], [4.38, 8.02, 0.05], [6.15, 7.18, 1.94], [7.04, 4.77, 8.86], [8.7, 5.4, 10.83]], "Si": [[1.61, 10.24, 5.77], [10.93, 4.36, 8.28], [0.66, 8.5, 11.09], [2.44, 4.36, 9.72], [5.95, 7.71, 0.44], [3.24, 8.01, 4.4], [8.8, 8.68, 5.52], [6.75, 4.56, 7.31], [1.96, 10.32, 8.75], [5.05, 1.26, 3.38], [7.12, 5.14, 10.42], [9.71, 7.35, 8.07], [9.34, 3.32, 6.01], [9.37, 2.09, 9.67], [5.42, 6.12, 5.08], [2.81, 5.12, 3.97]], "Ta": [[2.29, 2.19, 4.94], [8.04, 11.08, 3.4], [3.52, 7.58, 9.67], [6.84, 2.2, 0.75], [3.72, 1.28, 10.27], [9.84, 5.98, 0.93], [11.21, 0.28, 3.36], [4.77, 1.78, 6.89], [7.78, 7.18, 3.01], [1.7, 3.22, 1.54], [8.58, 9.68, 0.88], [9.76, 3.19, 2.77], [6.66, 8.26, 7.7], [8.07, 0.41, 7.09], [10.17, 10.33, 9.51], [2.98, 10.16, 1.75]]}}, "density": {"method": "The volume that VASP's r²SCAN+rVV10 gave after the learned potential's quench.", "known_error": "It was 4% from the measured density (root mean square) in 45 oxide glasses and dense films.", "g_per_cm3": 5.24}, "thermal_conductivity": {"method": "Calculated by the harmonic theory of Allen and Feldman, in r²SCAN+rVV10 without spin, by our plane-wave PAW DFT code. That relaxed the cell's atoms again at its volume, to 0.003 eV/Å, and found its force constants by perturbation theory, at 500 eV and Γ. They were interpolated to 4×4×4 wavevectors, with the long-ranged forces of the Born charges. A mode's diffusivity sums its couplings to the others by the heat flux, and we gave that sum's delta function a Gaussian's standard deviation of 1.3 meV, which is four spacings of the lower half of the modes. The modes have Bose–Einstein statistics, and the structure is frozen at every temperature. Anharmonicity, the long free paths of sound waves, any electrons' heat and a film's interfaces are left out.", "known_error": "It usually reads low, and it failed its check on films. For about 55 bulk oxide glasses at room temperature, it gave a median 0.8 of the measured value, and 0.65 to 1.1 for eight in ten. About a quarter of those were measured as diffusivities, which we multiplied by our own heat capacities. For 19 oxide and nitride films the median was 0.8 too, but that range was 0.5 to 1.6, and it predicted the changes between one laboratory's films no better than assuming none. In–Zn and In–Ga–Zn oxides read 0.45 to 0.75, and no oxide of Hf or Zr could be checked. Other temperatures are nearly unchecked, and the cold values can be much lower still, as Si₃N₄'s was at 100 K.", "at_300_k_w_per_m_k": 0.659, "along_x_y_and_z_at_300_k_w_per_m_k": [0.587, 0.725, 0.663], "by_temperature_w_per_m_k": {"100 K": 0.347, "150 K": 0.465, "200 K": 0.548, "250 K": 0.611, "300 K": 0.659, "400 K": 0.726, "500 K": 0.768, "600 K": 0.795}}, "dielectric_response": {"method": "Perturbation theory in r²SCAN+rVV10 by our DFT code, on a shifted 2×2×2 mesh, with the ions' part from the harmonic modes at Γ. One soft mode can dominate that part in a cell.", "known_error": "These weren't themselves checked against measurements. In 356 oxide cells both constants were a median 2% above those of a method in VASP, whose static constant erred by about 25% against measured oxides. That one was 1.6 to 1.8 times too high for five of nine films with much La or Zr, and only 0.4 to 0.6 of the four highest measured constants, those of Nb₂O₅, SrTa₂O₆, LaLuO₃ and a bismuth borate.", "electronic_dielectric_constant": 3.29, "static_dielectric_constant": 10.3, "mean_born_charges_e": {"O": -2.1, "Si": 3.8, "Ta": 5.63}}, "run_times": ["r²SCAN+rVV10 relaxation, perturbation theory with a field and Allen–Feldman sums in our DFT code (104 atoms): 553 s on 16 vCPUs (AMD EPYC)."]}